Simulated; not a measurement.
{"title": "A matched pair for the selective deposition of HfO₂: HfCl₄, with NMe₃ as the inhibitor, on Cu(111) and on SiO₂", "precursor": "HfCl₄ [hafnium tetrachloride]", "inhibitor": "NMe₃ [trimethylamine]", "series": ["Selective deposition: HfCl₄ [hafnium tetrachloride], after each inhibitor, on two surfaces. The first is bare Cu(111), and the second is amorphous SiO₂ with 4.1 OH per nm²"], "method": "Plane-wave PAW DFT, on periodic slabs. Learned potentials quenched any glass and proposed the poses and paths, and r²SCAN+rVV10 refined the lowest, so it gives the structures, bond lengths and charges. The other functionals' energies are single points on those structures, with hybrids only where the slab has a gap. A lower pose or path may exist, and only a few sorts of first reaction were searched. On a layer those were up to three sorts at what is left of the surface, and one attack on the inhibitor.", "known_errors": "Such calculations failed our test of whether they predict a measured selectivity. A kinetic rule, which we fixed beforehand, turned their energies into a call of growth on one surface, on the other, or with no selectivity. It was right for 22 of 50 published cases (44%), where always saying “no selectivity” is right for 25. Of the 25 selective cases it got 6 and had 3 backwards, and it called 9 of the other 25 selective. Where all the functionals agreed it was right for 19 of 38. On 24 further cases it got 11, as does that same guess. This tests the slabs, the energies and that rule together, and says nothing of any one energy's accuracy. The simpler comparisons of rates that are given here weren't tested themselves, and neither they nor the methods' agreement should be read as a forecast of whether or where a film grows. Each surface is one small, ideal patch, which is taken to stay as it is. A rate is that of the most reactive site that was found, however scarce, so a face with few such sites can seem as reactive as one with many. Steps, grain boundaries, dirt, later reactions, the precursor's decomposition in the gas and the growth of nuclei are left out, so a ratio of first steps' rates isn't a film's selectivity. This method's transition states missed our check against measurements: r²SCAN+rVV10 put 18 of 19, mostly of small molecules on silicon and metals, lower against the gas than experiments do, and was off by 0.38 eV on average (76% of their mean size, or 3.7 decades in a rate at 250 °C), and rev-vdW-DF2 by 0.30 eV (59%). A second check judged r²SCAN+rVV10's mean errors by pass marks that we fixed beforehand. Its measurements are mostly of small molecules, and its desorptions mostly of weakly bound ones, near 200 K. The 55 free-energy barriers to desorption from metals were 22% off, mostly too high, which passes, but is no better than guessing one value for all (rev-vdW-DF2 was 30% off, mostly too low, and misses). Without Au and Ag r²SCAN+rVV10's error is 32%, which would miss. The 31 on bare oxides and graphite were 18% off, which passes (rev-vdW-DF2 was 29% off, and misses). The 20 prefactors of desorption were 1.5 decades off, mostly too high, which only just passes, but is no better than guessing one value for all. The 16 free-energy barriers to a first reaction on metals were 26% off, mostly too low, which misses (rev-vdW-DF2 was 26% off, mostly too low, and misses). The 14 free-energy barriers to a layer's decomposition on metals were 51% off, mostly too high, which misses, and is no better than guessing one value for all (rev-vdW-DF2 was 50% off, and misses). The worst was four times too high, in a perfect layer that left its fragments no free site, and 3 more layers gave no value. The 10 chances that a precursor reacts at a collision were 4.2 decades off, too high in 8, which misses, and is no better than guessing one value for all (rev-vdW-DF2 was 4.0 decades off, too high in 8, and misses). About half of those references are our estimates from the dose that saturates a face, whereas the calculation is for its best site. The 12 chances that H₂ or CH₄ reacts at a collision with a metal were 1.6 decades off, too high in 12, which passes (rev-vdW-DF2 was 1.0 decades off, too high in 10, and passes). The 43 full layers' densities were 27% off, which misses. On metals the outcome was right for 42 of 43 molecules that react on heating, and 18 of 27 that leave whole, which misses. Another 5 of its slowest cases hadn't ended. No rate was checked for a precursor of Mo, Ru or Hf, on a native oxide, or for any precursor on a layer. The SiO₂ slab isn't in its lowest form. The values here count from the slab as it was prepared, unless they say otherwise.", "definitions": "Energies are electronic ones, in eV, with no zero-point term. A binding energy, a top and a reaction energy count from the surface and the molecule apart, and are negative where they lie lower. A reaction's top is its highest saddle, or what stands in for one, and its products may lie higher still. Its barrier is that top above the whole molecule's bound state, as it's given. No barrier was searched between that state and the gas or a path's start, so the desorption barrier is taken as the binding's size. A reaction's values are those of the site where its path was followed, and its product may lie lower at another. A table of the fastest reaction's rates takes each method's own fastest at each temperature. But on a layer each reaction's way in from the gas was followed too, and gives the top where it's the harder step. A star marks what is bound to the surface, and ·H a molecule or ligand that has taken up a hydrogen.", "rates": {"about": "Rates are by transition-state theory, from each named method's energies on r²SCAN+rVV10's structures, with a value for each temperature. The spread is the range of the methods' logarithms. rev-vdW-DF2 and optB88-vdW are close kin, so their agreement shows little. Gases are ideal, with their translation, rigid rotation, symmetry number and spin. Calculated vibrations are r²SCAN+rVV10's harmonic ones, of the whole molecule and of the surface's light atoms that it engages. A small imaginary one counts as real, and any under 50 cm⁻¹ is raised to that. Estimated vibrations come from a rule of ours, which turns a gas's rigid motions into soft vibrations and is fitted to calculated ones, so their prefactors are only typical ones. On 919 calculated states, most of them outside that fit, it misses the free energy's thermal part by 12% on average (about 13-fold in a rate at 280 °C), and by far more with bulky ligands, so it's shifted to match a like calculated state where there is one. Every site is taken to cover 0.2 nm², to match the calculated one, to ignore its neighbours and to trap each molecule that strikes it while it's empty. Desorption follows from that by detailed balance. “At once” marks a constant over kT/h, about 10¹³ s⁻¹, where this theory fails and no spread is given. A reaction's rate is how fast an unreacted site is converted for good, if that were its only reaction. A product can fall back until its by-product leaves, or until a further step uses it up, which is assumed to take a second. Only the time that a site spends unreacted is counted, so a rate can exceed that step's. An H atom that splits off an arriving molecule on a metal is assumed not to return. The rate includes the wait for a molecule, so it can't exceed the collisions, and methods that all reach that limit may still differ on the barrier. Tunnelling, other conformers and a weakly bound molecule's free gliding are left out, so the spread isn't the whole error. These are single steps on an ideal face, and not rates of growth.", "celsius": [150, 250, 350], "pressures_Pa": {"precursor": 10, "inhibitor": 100}}, "surfaces": {"Cu(111)": {"is": "bare Cu(111)", "work_function_eV": {"r²SCAN+rVV10": 4.93}}, "SiO₂": {"is": "amorphous SiO₂ with 4.1 OH per nm²", "note": "This is one patch of 1.5 nm² of one glass, whose sites differ from each other and from other patches'. It has strained small rings, and hollows about 5 Å deep.", "slab's_band_edges_from_the_vacuum_eV": {"r²SCAN+rVV10": {"highest_filled": -8.15, "lowest_empty": -1.93}, "HSE06-D3(BJ)": {"highest_filled": -9.09, "lowest_empty": -1.75}}}}, "precursor_on_the_clean_surfaces": {"Cu(111)": {"cell": "0.88 nm², 64 atoms before the gas, 4×4 k-points and 510 eV", "whole_molecule": {"held_by": "4 bonds between its Hf and the face's Cu and 3 bonds between its Cl and the face's Cu", "shortest_distances_Å": {"its Hf to the face's Cu": 2.51, "its Cl to the face's Cu": 2.43}, "its_most_stretched_bond": "Hf–Cl, by 8%", "bader_charge_of_the_bound_molecule_e": -0.3, "binding_energy_eV": {"r²SCAN+rVV10": -1.24, "rev-vdW-DF2": -0.72, "optB88-vdW": -0.78, "spread": "0.52 eV (42%)"}, "vibrations": "calculated", "desorption": {"log10_prefactor_per_second_at_250_C": 16.5, "log10_rate_constant_per_second": {"r²SCAN+rVV10": [3.0, 5.6, 7.4], "rev-vdW-DF2": [9.2, 10.6, 11.6], "optB88-vdW": [8.5, 10.1, 11.1], "spread": [6.2, 5.0, 4.2]}}}, "fastest_reaction_by_r²SCAN+rVV10_at_250_C": {"equation": "HfCl₄ → HfCl₃* + Cl*", "doubts": ["Some of these results are doubtful; see the notes after them."], "sort": "scission of its Hf–Cl bond", "lengths_at_its_top_Å": {"Hf–Cl, parting": 2.95}, "bader_charge_of_the_gas's_atoms_at_its_end_e": -0.21, "barrier_eV": {"r²SCAN+rVV10": 0.13, "rev-vdW-DF2": 0.08, "optB88-vdW": 0.08, "spread": "0.05 eV (38%)"}, "top_eV": {"r²SCAN+rVV10": -1.11, "rev-vdW-DF2": -0.64, "optB88-vdW": -0.7, "spread": "0.47 eV (42%)"}, "reaction_energy_eV": {"r²SCAN+rVV10": -1.19, "rev-vdW-DF2": -0.71, "optB88-vdW": -0.77, "spread": "0.48 eV (40%)"}, "vibrations": "calculated", "log10_prefactor_per_second_at_250_C": 12.8, "notes_on_the_results": {"doubts": ["By r²SCAN+rVV10 at 250 °C its product mostly falls back, so its rate rests on the assumed further step, and would be higher if that is quicker, as when its parts move apart on the metal or one of them desorbs."]}}, "log10_rate_of_the_fastest_reaction_per_site_per_second": {"r²SCAN+rVV10": [0.0, -1.4, -3.1], "rev-vdW-DF2": [-4.6, -6.1, -7.0], "optB88-vdW": [-3.9, -5.5, -6.5], "spread": [4.6, 4.7, 3.9]}}, "SiO₂": {"cell": "1.45 nm², 101 atoms before the gas, 1×1 k-points and 540 eV", "whole_molecule": {"held_by": "2 bonds between its Hf and the face's O and 2 hydrogen bonds between its Cl and the face's H", "shortest_distances_Å": {"its Hf to the face's O": 2.32, "its Cl to the face's H": 2.36}, "its_most_stretched_bond": "Hf–Cl, by 6%", "bader_charge_of_the_bound_molecule_e": -0.04, "binding_energy_eV": {"r²SCAN+rVV10": -1.32, "rev-vdW-DF2": -1.03, "optB88-vdW": -1.28, "HSE06-D3(BJ)": -1.36, "ωB97M-V": -1.44, "spread": "0.41 eV (31%)"}, "vibrations": "calculated", "desorption": {"log10_prefactor_per_second_at_250_C": 17.4, "log10_rate_constant_per_second": {"r²SCAN+rVV10": [3.0, 5.7, 7.6], "rev-vdW-DF2": [6.4, 8.5, 9.9], "optB88-vdW": [3.5, 6.2, 8.0], "HSE06-D3(BJ)": [2.5, 5.4, 7.3], "ωB97M-V": [1.6, 4.6, 6.7], "spread": [4.8, 3.9, 3.2]}}}, "fastest_reaction_by_r²SCAN+rVV10_at_250_C": {"equation": "O–H* + HfCl₄ → O–HfCl₃* + HCl", "sort": "exchange of its Cl with the face's O–H", "lengths_at_its_top_Å": {"O–H, parting": 1.39, "H–Cl, forming": 1.43, "Hf–O, forming": 2.1}, "barrier_eV": {"r²SCAN+rVV10": 0.59, "rev-vdW-DF2": 0.57, "optB88-vdW": 0.59, "HSE06-D3(BJ)": 0.63, "ωB97M-V": 0.72, "spread": "0.15 eV (25%)"}, "top_eV": {"r²SCAN+rVV10": -0.73, "rev-vdW-DF2": -0.47, "optB88-vdW": -0.69, "HSE06-D3(BJ)": -0.73, "ωB97M-V": -0.72, "spread": "0.26 eV (36%)"}, "reaction_energy_with_the_by_product_in_the_gas_eV": {"r²SCAN+rVV10": -0.56, "rev-vdW-DF2": -0.43, "optB88-vdW": -0.59, "HSE06-D3(BJ)": -0.66, "ωB97M-V": -0.67, "spread": "0.24 eV (43%)"}, "desorption_barrier_of_the_by_product_eV": {"r²SCAN+rVV10": 0.5, "rev-vdW-DF2": 0.4, "optB88-vdW": 0.49, "HSE06-D3(BJ)": 0.43, "ωB97M-V": 0.49, "spread": "0.10 eV (20%)"}, "vibrations": "calculated", "log10_prefactor_per_second_at_250_C": 12.5}, "log10_rate_of_the_fastest_reaction_per_site_per_second": {"r²SCAN+rVV10": [4.2, 4.1, 4.0], "rev-vdW-DF2": [4.1, 3.7, 3.1], "optB88-vdW": [4.2, 4.1, 4.0], "HSE06-D3(BJ)": [4.2, 4.1, 4.0], "ωB97M-V": [4.1, 4.1, 4.0], "spread": [0.1, 0.4, 0.9]}}}, "inhibitor_on_the_clean_surfaces": {"Cu(111)": {"cell": "0.88 nm², 64 atoms before the gas, 4×4 k-points and 510 eV", "whole_molecule": {"held_by": "1 bond between its N and the face's Cu", "shortest_distances_Å": {"its N to the face's Cu": 2.2}, "bader_charge_of_the_bound_molecule_e": 0.05, "binding_energy_eV": {"r²SCAN+rVV10": -1.04, "rev-vdW-DF2": -0.8, "optB88-vdW": -0.89, "spread": "0.24 eV (23%)"}, "vibrations": "calculated", "desorption": {"log10_prefactor_per_second_at_250_C": 16.6, "log10_rate_constant_per_second": {"r²SCAN+rVV10": [5.5, 7.6, 9.0], "rev-vdW-DF2": [8.3, 9.9, 11.0], "optB88-vdW": [7.2, 9.0, 10.2], "spread": [2.8, 2.3, 2.0]}}}, "fastest_reaction_by_r²SCAN+rVV10_at_250_C": {"doubts": ["Some of these results are doubtful; see the notes after them."], "sort": "scission of one of its C–H bonds", "lengths_at_its_top_Å": {"C–H, parting": 2.03}, "bader_charge_of_the_gas's_atoms_at_its_end_e": -0.56, "barrier_eV": {"r²SCAN+rVV10": 1.19, "rev-vdW-DF2": 1.11, "optB88-vdW": 1.18, "spread": "0.08 eV (7%)"}, "top_eV": {"r²SCAN+rVV10": 0.15, "rev-vdW-DF2": 0.31, "optB88-vdW": 0.29, "spread": "0.16 eV (107%)"}, "reaction_energy_eV": {"r²SCAN+rVV10": -0.38, "rev-vdW-DF2": 0.06, "optB88-vdW": 0.09, "spread": "0.47 eV (124%)"}, "vibrations": "calculated", "log10_prefactor_per_second_at_250_C": 13.6, "notes_on_the_results": {"doubts": ["By r²SCAN+rVV10 at 250 °C its H could return within a second, so its rate holds only if that H is carried off.", "Its reaction energy is that of a lower form of the product, to which no way was calculated."]}}, "log10_rate_of_the_fastest_reaction_per_site_per_second": {"r²SCAN+rVV10": [0.9, 1.4, 1.6], "rev-vdW-DF2": [-0.6, -0.1, 0.3], "optB88-vdW": [-0.4, 0.1, 0.4], "spread": [1.5, 1.5, 1.3]}}}, "inhibitor_layers": {"Cu(111)": {"form": "a layer of C₃H₈N from NMe₃, held by N–Cu and C–Cu bonds (NMe₃ → C₃H₈N* + ½ H₂)", "molecules_in_the_cell": 4, "molecules_per_nm2": 2.7, "height_Å": 4.0, "bonds_to_the_face": {"C–Cu": {"for_each_molecule": 1.8, "mean_Å": 2.18}, "N–Cu": {"for_each_molecule": 1.0, "mean_Å": 2.12}}, "share_of_the_face_hidden_from_above": 0.75, "widest_opening_from_above_Å": 2.1, "widest_opening_with_one_missing_Å": 5.8, "energy_of_adding_the_first_eV": {"r²SCAN+rVV10": -0.06, "rev-vdW-DF2": 0.21, "optB88-vdW": 0.18, "spread": "0.27 eV"}, "notes_on_the_results": {"doubts": ["By r²SCAN+rVV10 this form wouldn't be taken up in 100 s at 100 Pa and then stay for a second, between 100 and 300 °C, so the layer may not form.", "At 200 °C, with the inhibitor at 100 Pa and what it gives off at 0.1 Pa, this layer's free energy is about 2.0 eV a cell above that of the clean face, by r²SCAN+rVV10 and a lone molecule's thermal terms. So it would fill only with more of the inhibitor, or less of that gas."]}}, "SiO₂": {"no_layer": "No layer was built, since by r²SCAN+rVV10 the whole molecule leaves within a second even at 100 °C, and no reaction that was found would leave a lasting product within an hour at 1 kPa and up to 400 °C."}}, "precursor_on_a_full_layer": {"Cu(111)": "It wasn't calculated, since this layer isn't shown to stay at any of these temperatures, by any of the methods."}, "precursor_on_a_layer_with_one_molecule_missing": {"Cu(111)": "It wasn't calculated, since this layer isn't shown to stay at any of these temperatures, by any of the methods."}, "comparison": {"about": "These are calculated steps on ideal slabs, and no forecast of whether or where a film grows, even where the methods agree. A rule that we built on such steps called 22 of 50 published cases of selective deposition rightly (44%), where always saying “no selectivity” gets 25. What follows comes from the same states as the rates above. The precursor's uptake is how often an empty site gains it for at least a second. Where the bound molecule stays that long, every collision is assumed to count, less any that a calculated saddle before that state turns back. Otherwise it's the collisions times the chance of its likeliest reaction that leaves its central atom there. It has a range where a product can fall back or carry that atom off, or where the whole molecule, if it ignored its neighbours, would fill most sites but leaves within a second, as the further step that uses that state up takes a second or no time. Where r²SCAN+rVV10 has a by-product leave within that second, its calculated exit is the further step, and gives no range. By our own criterion the inhibitor stays where a lone molecule takes the layer's form within 100 s at 100 Pa, and then can't return to the gas within a second. A form that loses an H to a metal, or an acidic one to a bare metallic nitride's N or a metal's adsorbed O (whose hop to the metal is assumed), stays instead unless it's over 0.2 eV uphill in free energy, with that H adsorbed or gone as H₂ at 0.1 Pa, and always where we lack the H's energy. The layer is then taken to be complete, unless heat removes one of its molecules, or takes one over the top of a scission on a metal (other than a β hydrogen's), within a second, which may only thin it, and the precursor then has no rate. Nor has it where a form that wouldn't last crosses such a top, or loses one of two fragments other than H, sooner than it returns to the gas. Otherwise, where no form stays the surface is taken to be clean, though a few molecules may still break there, and where only another form does, whose layer wasn't calculated, the precursor has no rate. A layer is full by our own cut-off on what a further molecule gains, and a missing molecule's site is as it was before the inhibitor came. Further bonds, cross-links and reactions of a molecule's leftover ligands are left out, and only a few sorts of loss were searched. A form that has given off a by-product is assumed not to return, though on a hydroxylated oxide it might, by taking a neighbouring OH's proton.", "the_inhibitor's_fate": {"Cu(111)": {"r²SCAN+rVV10": ["doesn't stay", "doesn't stay", "doesn't stay"], "rev-vdW-DF2": ["doesn't stay", "doesn't stay", "doesn't stay"], "optB88-vdW": ["doesn't stay", "doesn't stay", "doesn't stay"]}, "SiO₂": {"r²SCAN+rVV10": ["doesn't stay", "doesn't stay", "doesn't stay"], "rev-vdW-DF2": ["doesn't stay", "doesn't stay", "doesn't stay"], "optB88-vdW": ["doesn't stay", "doesn't stay", "doesn't stay"], "HSE06-D3(BJ)": ["doesn't stay", "doesn't stay", "doesn't stay"], "ωB97M-V": ["doesn't stay", "doesn't stay", "doesn't stay"]}}, "log10_of_the_precursor's_uptake_on_Cu(111)_over_that_on_SiO₂": {"without the inhibitor": {"r²SCAN+rVV10": ["-3.0 to 0.0", "-5.5 to 0.0", "-7.1 to 0.0"], "rev-vdW-DF2": ["-8.7 to 0.1", "-9.8 to 0.4", "-10.1 to 0.9"], "optB88-vdW": ["-8.1 to 0.0", "-9.6 to 0.0", "-10.5 to 0.0"], "spread": [5.7, 4.3, 3.4]}}, "at_250_C": {"the inhibitor": "By r²SCAN+rVV10, on Cu(111) the inhibitor doesn't stay, and on SiO₂ it doesn't stay.", "without the inhibitor": "By r²SCAN+rVV10, on Cu(111) the precursor is taken up by reacting (HfCl₄ → HfCl₃* + Cl*), at about 10^-1 s⁻¹, or at about 10^4 s⁻¹ if that product, which can fall back, is used up at once. On SiO₂ the precursor is taken up by reacting (O–H* + HfCl₄ → O–HfCl₃* + HCl), at about 10^4 s⁻¹. Its calculated uptake is left undecided between the two by all 3 methods."}}, "run_times": {"about": "Measured hours of all the calculations that this pair draws on, most of which other records share. A card is a GPU.", "programs": ["dft", "dft", "PET-MAD-S 1.6.0", "simple-dftd3 1.7"], "r²SCAN+rVV10": {"core_hours": 329.73}, "rev-vdW-DF2": {"core_hours": 33.97}, "optB88-vdW": {"core_hours": 36.76}, "HSE06-D3(BJ)": {"core_hours": 0.93, "card_hours": 0.03}, "ωB97M-V": {"core_hours": 2.55, "card_hours": 0.06}, "searches, and other runs": {"core_hours": 131.92, "card_hours": 0.07}}}